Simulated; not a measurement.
{"formula": "Ag2Au3In2", "space_group": "C2/m", "property": "Mössbauer parameters", "of": {"nucleus": "197Au"}, "method": {"name": "r²SCAN", "program": "dft", "known_error": "Those of linear gold(I) were 11 to 38% too small, and those of square-planar gold(III) up to 1.9 mm/s off, most of all where the measured one is near zero."}, "notes": ["Spin–orbit coupling is left out, which can move the gradients at and beside Au and In. In our tests it moved some heavy elements' by next to nothing, and Bi's in Bi₂Se₃ by over half."], "caution": "Some of these results are doubtful; see the notes after them.", "structure": {"cell": {"a": 9.278, "b": 4.204, "c": 6.778, "beta": 98.74}, "sites": [["Ag", "4i", 0.1418, 0, 0.4296], ["Au", "2a", 0, 0, 0], ["Au", "4i", 0.2837, 0, 0.8436], ["In", "4i", 0.4247, 0, 0.2685]], "relaxed_in": "r²SCAN", "starting_structure": "a calculated one from the Alexandria database"}, "values": {"sites": {"Au1": {"isomer_shift_mm_per_s": null, "quadrupole_splitting_mm_per_s": -0.73, "Vzz_1e21_V_per_m2": -6.83, "asymmetry": 0.28, "Vzz_axis": "at 75° to its shortest bond (to In)"}, "Au2": {"isomer_shift_mm_per_s": null, "quadrupole_splitting_mm_per_s": -0.21, "Vzz_1e21_V_per_m2": -1.93, "asymmetry": 0.54, "Vzz_axis": "at 69° to its shortest bond (to In)"}}}, "ground_state": {"method": "r²SCAN", "program": "dft", "energy_above_hull_meV_per_atom": 71, "magnetic_order": "none"}, "notes_on_the_results": {"notes": ["The parameters are for atoms at rest. Velocities are for the γ ray of 77.3 keV. The splitting has the sign of eQVzz, for the ground level's tabulated quadrupole moment Q of +547 mb (Stone, IAEA, INDC(NDS)-0833, 2021). A site's number counts its element's sites in the structure's order.", "At Au1 the isomer shift comes out as +0.65 mm/s.", "At Au2 the isomer shift comes out as +0.99 mm/s.", "At Au2, a coarser mesh of k-points changes the quadrupole splitting by 0.04 mm/s.", "By Löwdin's projections in the DFT code, Au1's d orbitals hold 9.73 electrons, and dxy + dx²−y² − (dxz + dyz)/2 − dz² is −0.03, with z along the axis of Vzz; Au2's d orbitals hold 9.72 electrons, and dxy + dx²−y² − (dxz + dyz)/2 − dz² is −0.01, with z along the axis of Vzz. These counts move charge from anions to cations, so they compare only between sites with like neighbours, and to about 0.03 electron. A positive imbalance makes Vzz more positive, but uneven p orbitals, which aren't counted, often outweigh it.", "The isomer shift is against a source in Pt, from the density at the nucleus by a straight line that is fitted to the measured shifts of 12 sites. It misses those by nearly a fifth of their range, so the shift isn't given as a value.", "The remaining notes are on the crystal's structure and ground state.", "The crystal's relaxation began in space group P-1 with 7 atoms in the primitive cell, and ended within 0.03 Å of the higher symmetry of space group C2/m."]}, "run_times": {"this_property": ["r²SCAN single point with electric field gradients (7 atoms, 3,360 k-points): 46 s on 16 vCPUs (Intel Xeon).", "r²SCAN single point with electric field gradients on a coarser k-mesh as a check (7 atoms, 1,560 k-points): 51 s on 16 vCPUs (Intel Xeon).", "r²SCAN single point (7 atoms, 780 k-points): 25 s on 16 vCPUs (AMD EPYC).", "Together these used 33 vCPU-minutes."]}}